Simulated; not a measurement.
{"formula": "La4Co3CrO12", "space_group": "P-1", "property": "band gap", "method": {"name": "HSE06, without phonons or spin–orbit coupling", "program": "dft", "known_error": "In our tests on 44 magnetic insulators of 3d metals, HSE06 missed the measured gap, mostly an edge of absorption, by 0.7 eV on average, and was usually too wide."}, "notes": ["Whether the gap is direct is left open, since the calculated cell is nearly 2 copies of a smaller one, whose bands it folds together.", "If this gap lies between the filled and the empty d levels of Co, HSE06 may overstate it, since in pyrite it sets such levels over 1 eV farther apart than GW does (Zhang and Jiang, 2021, Front. Chem. 9, 747972).", "The remaining notes are on the crystal's structure and ground state.", "r²SCAN+U can choose the wrong magnetic order, or give one to a crystal that really has none."], "structure": {"cell": {"a": 5.409, "b": 5.462, "c": 7.669, "alpha": 89.95, "beta": 89.92, "gamma": 89.97}, "sites": [["La", "2i", -0.0155, 0.4957, 0.2477], ["La", "2i", 0.5169, -0.0026, 0.7518], ["Co", "1a", 0, 0, 0], ["Co", "1b", 0, 0, 0.5], ["Co", "1e", 0.5, 0.5, 0], ["Cr", "1h", 0.5, 0.5, 0.5], ["O", "2i", 0.0061, 0.9372, 0.2488], ["O", "2i", 0.2226, 0.271, 0.4677], ["O", "2i", 0.2671, 0.7674, 0.9659], ["O", "2i", 0.272, 0.7778, 0.5328], ["O", "2i", 0.2326, 0.267, 0.033], ["O", "2i", 0.5033, 0.5603, 0.2463]], "relaxed_in": "r²SCAN+U (U = 2.3 eV on Co and 1 eV on Cr)", "starting_structure": "a guess, made by putting other elements into another crystal's structure, and relaxing or resizing it with learned potentials"}, "values": {"band_gap_eV": 2.26, "gap_type": null, "least_direct_gap_eV": null, "sizes_of_the_largest_moments_within_atomic_spheres_μB": {"Cr": 2.4}}, "ground_state": {"method": "r²SCAN+U", "program": "dft", "energy_above_hull_meV_per_atom": 0, "band_gap_eV": 1.08, "magnetic_order": "ferromagnetic"}, "run_times": {"this_property": ["HSE06 single point with band energies (20 atoms, 32 k-points, bands at 2 k-points, spin-polarised): 4.0 min on 16 vCPUs (AMD EPYC)."]}}